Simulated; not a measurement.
{"material": "Al₀.₁₈₇₅Ga₀.₈₁₂₅N/In₀.₁₈₇₅Al₀.₅₆₂₅Ga₀.₂₅N on GaN(0001)", "family": "junctions of wurtzite nitrides and oxides", "design": {"substrate": "GaN", "face": "0001", "first": "Al0.1875Ga0.8125N", "second": "In0.1875Al0.5625Ga0.25N"}, "junction": "Al₀.₁₈₇₅Ga₀.₈₁₂₅N/In₀.₁₈₇₅Al₀.₅₆₂₅Ga₀.₂₅N on GaN(0001)", "substrate": "GaN", "face": "0001", "method": "VASP. Each layer is strained to the substrate's lattice and relaxed in r²SCAN+rVV10. Its band edges are HSE06's, plus the shift that spin–orbit coupling gives the valence edge in r²SCAN. A superlattice of the two, relaxed in r²SCAN, lines them up. An alloy's conduction edge is the centre of its lowest unfolded valley.", "check_against_measurements": {"summary": "Against ten measured wurtzite junctions, all with GaN or ZnO as one side, changes in the barrier for holes were worse than predicting none. That comes from ScAlN on GaN, which missed a second-hand value (Jin et al., 2020, as quoted by Lonergan et al., 2026) by 0.79 eV. Our DFT code gives the same barrier within 0.01, and the cause is unchecked. Scandium was left out of these rules after that was seen. The other nine missed by 0.07 on average, where their measured barriers average only 0.11 and none is over 0.25, so they miss the bar too. Of four barriers for electrons, two came out at about half the measured value, and one at over twice it. Larger barriers are unchecked, and the gaps weren't scored.", "properties": {"barrier for electrons": {"bar": "missed, with only four measured junctions against the six needed, which were 0.18 eV off on barriers that average 0.33", "least_change_taken_as_resolved": "0.35 eV"}, "barrier for holes": {"bar": "missed, with an error in a change of 0.25 eV, or 0.09 without one junction with scandium, where predicting no change has 0.17 and the bar is half of that", "least_change_taken_as_resolved": "0.35 eV"}}, "failed": {"barrier for holes, counting one junction with scandium, which was then left out of the family": "an error in a change of 0.25 eV, against a bar of 0.09 and 0.17 for predicting no change"}}, "limits": "The atoms are at rest and the interfaces abrupt. Each layer is taken as coherent and uniform, whether or not it could be grown so. This method's gaps are mostly too small, by up to about 0.3 eV in cubic III–V compounds, 0.5 in cubic II–VI ones and 0.9 in ZnO, so it can close a narrow gap that is really open. On this polar face the layers' polarisation gives them fields. The barriers are the steps at the interfaces, without those. An alloy's small cell can split its top valence bands without any strain, which lifts its valence edge. The small cell also mixes the valleys, so the conduction edge can lie 0.3 eV above the cell's lowest level, and is then uncertain by about 0.1. The line-up is the mean over two cuts of the alloy's cell, of which the first is shown.", "definition": "A barrier is the step in energy that a carrier meets in passing from the first layer into the second, as the mean of the superlattice's two interfaces. For electrons it is the second layer's conduction edge less the first's, and for holes the first layer's valence edge less the second's.", "barriers_eV": {"HSE06": {"electrons": -0.102, "holes": 0.041}, "HSE06 with spin–orbit coupling": {"electrons": -0.102, "holes": 0.045}}, "alignment_as_calculated": "of type II, with electrons in the second layer and holes in the first, whose edges lie 3.47 eV apart, though its smaller barrier is near enough to zero for the method's error to change the type", "fields_along_0001_in_the_superlattices_layers_MV_per_cm": [0.4, 0.2], "first_layer": {"material": "Al0.1875Ga0.8125N", "cell": "one special quasirandom structure of 32 atoms", "unstrained_a_by_Vegards_law_A": 3.167, "mean_strain_in_plane_percent": 0.47, "strain_along_growth_axis_percent": -0.15, "mean_tensile_stress_in_plane_GPa": 2.3, "mean_bond_lengths_A": {"Al–N": 1.901, "Ga–N": 1.951}, "band_gap_eV": {"HSE06": 3.575, "HSE06 with spin–orbit coupling": 3.572}, "HSE06_valleys_above_conduction_edge_eV": {"Γ": [0.0], "U": [1.95, 1.97, 1.95], "K": [2.77], "M": [2.78, 2.81, 2.78]}, "r2SCAN_splitting_of_top_two_valence_bands_by_strain_and_the_cells_low_symmetry_eV": 0.005, "structure_before_relaxing": {"cell_A": [[6.364, 0.0, 0.0], [-3.182, 5.511, 0.0], [0.0, 0.0, 10.255]], "symbols": ["Al", "N", "Ga", "N", "Ga", "N", "Ga", "N", "Ga", "N", "Ga", "N", "Ga", "N", "Ga", "N", "Al", "N", "Ga", "N", "Ga", "N", "Ga", "N", "Ga", "N", "Al", "N", "Ga", "N", "Ga", "N"], "positions_A": [[0.0, 1.837, 1.282], [0.0, 1.837, 3.205], [1.591, 0.919, 3.846], [1.591, 0.919, 0.641], [0.0, 1.837, 6.409], [0.0, 1.837, 8.332], [1.591, 0.919, 8.973], [1.591, 0.919, 5.768], [-1.591, 4.593, 1.282], [-1.591, 4.593, 3.205], [0.0, 3.674, 3.846], [0.0, 3.674, 0.641], [-1.591, 4.593, 6.409], [-1.591, 4.593, 8.332], [0.0, 3.674, 8.973], [0.0, 3.674, 5.768], [3.182, 1.837, 1.282], [3.182, 1.837, 3.205], [4.773, 0.919, 3.846], [4.773, 0.919, 0.641], [3.182, 1.837, 6.409], [3.182, 1.837, 8.332], [4.773, 0.919, 8.973], [4.773, 0.919, 5.768], [1.591, 4.593, 1.282], [1.591, 4.593, 3.205], [3.182, 3.674, 3.846], [3.182, 3.674, 0.641], [1.591, 4.593, 6.409], [1.591, 4.593, 8.332], [3.182, 3.674, 8.973], [3.182, 3.674, 5.768]]}, "structure_after_relaxing": {"cell_A": [[6.364, 0.0, 0.0], [-3.182, 5.511, 0.0], [0.0, 0.0, 10.269]], "symbols": ["Al", "N", "Ga", "N", "Ga", "N", "Ga", "N", "Ga", "N", "Ga", "N", "Ga", "N", "Ga", "N", "Al", "N", "Ga", "N", "Ga", "N", "Ga", "N", "Ga", "N", "Al", "N", "Ga", "N", "Ga", "N"], "positions_A": [[-0.0, 1.835, 1.272], [-0.0, 1.837, 3.161], [1.592, 0.925, 3.822], [1.594, 0.958, 0.695], [0.0, 1.835, 6.41], [-0.0, 1.834, 8.36], [1.593, 0.921, 8.998], [1.591, 0.921, 5.773], [-1.593, 4.591, 1.283], [-1.626, 4.573, 3.236], [-0.0, 3.668, 3.833], [0.0, 3.636, 0.672], [-1.598, 4.591, 6.399], [-1.593, 4.596, 8.357], [-0.0, 3.674, 8.986], [0.0, 3.672, 5.783], [3.182, 1.838, 1.283], [3.182, 1.879, 3.182], [4.772, 0.925, 3.822], [4.77, 0.958, 0.695], [3.182, 1.842, 6.401], [3.182, 1.837, 8.351], [4.771, 0.921, 8.998], [4.773, 0.921, 5.773], [1.593, 4.591, 1.283], [1.626, 4.573, 3.236], [3.182, 3.668, 3.828], [3.182, 3.633, 0.667], [1.598, 4.591, 6.399], [1.593, 4.596, 8.357], [3.182, 3.672, 8.988], [3.182, 3.671, 5.726]]}}, "second_layer": {"material": "In0.1875Al0.5625Ga0.25N", "cell": "one special quasirandom structure of 32 atoms", "unstrained_a_by_Vegards_law_A": 3.204, "mean_strain_in_plane_percent": -0.69, "strain_along_growth_axis_percent": 0.66, "mean_tensile_stress_in_plane_GPa": -2.8, "mean_bond_lengths_A": {"Al–N": 1.904, "Ga–N": 1.952, "In–N": 2.094}, "band_gap_eV": {"HSE06": 3.515, "HSE06 with spin–orbit coupling": 3.516}, "HSE06_valleys_above_conduction_edge_eV": {"Γ": [0.0], "U": [1.84, 1.91, 1.86], "K": [2.42], "M": [2.81, 2.75, 2.74]}, "r2SCAN_splitting_of_top_two_valence_bands_by_strain_and_the_cells_low_symmetry_eV": 0.09, "structure_before_relaxing": {"cell_A": [[6.364, 0.0, 0.0], [-3.182, 5.511, 0.0], [0.0, 0.0, 10.367]], "symbols": ["Al", "N", "In", "N", "Ga", "N", "Al", "N", "In", "N", "Al", "N", "Ga", "N", "Al", "N", "Al", "N", "Ga", "N", "In", "N", "Al", "N", "Ga", "N", "Al", "N", "Al", "N", "Al", "N"], "positions_A": [[0.0, 1.837, 1.296], [0.0, 1.837, 3.24], [1.591, 0.919, 3.888], [1.591, 0.919, 0.648], [0.0, 1.837, 6.479], [0.0, 1.837, 8.423], [1.591, 0.919, 9.071], [1.591, 0.919, 5.831], [-1.591, 4.593, 1.296], [-1.591, 4.593, 3.24], [0.0, 3.674, 3.888], [0.0, 3.674, 0.648], [-1.591, 4.593, 6.479], [-1.591, 4.593, 8.423], [0.0, 3.674, 9.071], [0.0, 3.674, 5.831], [3.182, 1.837, 1.296], [3.182, 1.837, 3.24], [4.773, 0.919, 3.888], [4.773, 0.919, 0.648], [3.182, 1.837, 6.479], [3.182, 1.837, 8.423], [4.773, 0.919, 9.071], [4.773, 0.919, 5.831], [1.591, 4.593, 1.296], [1.591, 4.593, 3.24], [3.182, 3.674, 3.888], [3.182, 3.674, 0.648], [1.591, 4.593, 6.479], [1.591, 4.593, 8.423], [3.182, 3.674, 9.071], [3.182, 3.674, 5.831]]}, "structure_after_relaxing": {"cell_A": [[6.364, 0.0, 0.0], [-3.182, 5.511, 0.0], [0.0, 0.0, 10.392]], "symbols": ["Al", "N", "In", "N", "Ga", "N", "Al", "N", "In", "N", "Al", "N", "Ga", "N", "Al", "N", "Al", "N", "Ga", "N", "In", "N", "Al", "N", "Ga", "N", "Al", "N", "Al", "N", "Al", "N"], "positions_A": [[-0.004, 1.86, 1.228], [-0.09, 1.962, 3.12], [1.581, 0.958, 3.894], [1.58, 1.05, 0.624], [-0.023, 1.831, 6.551], [-0.024, 1.828, 8.516], [1.573, 0.927, 9.119], [1.502, 0.865, 5.993], [-1.579, 4.565, 1.281], [-1.58, 4.452, 3.389], [0.005, 3.663, 3.919], [0.107, 3.589, 0.524], [-1.603, 4.563, 6.534], [-1.601, 4.58, 8.535], [0.02, 3.668, 9.049], [0.042, 3.677, 5.854], [3.183, 1.857, 1.22], [3.276, 1.949, 3.134], [4.789, 0.934, 3.817], [4.78, 0.94, 0.65], [3.229, 1.844, 6.564], [3.19, 1.828, 8.674], [4.779, 0.897, 9.137], [4.876, 0.823, 5.779], [1.582, 4.577, 1.285], [1.582, 4.548, 3.264], [3.178, 3.68, 3.886], [3.075, 3.606, 0.57], [1.603, 4.594, 6.477], [1.592, 4.602, 8.412], [3.151, 3.679, 9.101], [3.14, 3.783, 5.781]]}}, "superlattice_before_relaxing": {"cell_A": [[6.364, 0.0, 0.0], [-3.182, 5.511, 0.0], [0.0, 0.0, 30.991]], "symbols": ["Al", "N", "Ga", "N", "Ga", "N", "Ga", "N", "Ga", "N", "Ga", "N", "Ga", "N", "Ga", "N", "Al", "N", "Ga", "N", "Ga", "N", "Ga", "N", "Ga", "N", "Al", "N", "Ga", "N", "Ga", "N", "Al", "N", "Ga", "N", "Ga", "N", "Ga", "N", "Al", "N", "Ga", "N", "Ga", "N", "Al", "N", "Al", "N", "In", "N", "Ga", "N", "Al", "N", "In", "N", "Al", "N", "Ga", "N", "Al", "N", "Al", "N", "Ga", "N", "In", "N", "Al", "N", "Ga", "N", "Al", "N", "Al", "N", "Al", "N", "Al", "N", "In", "N", "In", "N", "Al", "N", "Al", "N", "Ga", "N", "Ga", "N", "Al", "N"], "positions_A": [[-0.0, 1.835, 1.272], [-0.0, 1.837, 3.161], [1.592, 0.925, 3.822], [1.594, 0.958, 0.695], [0.0, 1.835, 6.41], [-0.0, 1.834, 8.36], [1.593, 0.921, 8.998], [1.591, 0.921, 5.773], [-1.593, 4.591, 1.283], [-1.626, 4.573, 3.236], [-0.0, 3.668, 3.833], [0.0, 3.636, 0.672], [-1.598, 4.591, 6.399], [-1.593, 4.596, 8.357], [-0.0, 3.674, 8.986], [-0.0, 3.672, 5.783], [3.182, 1.838, 1.283], [3.182, 1.879, 3.182], [4.772, 0.925, 3.822], [4.77, 0.958, 0.695], [3.182, 1.842, 6.401], [3.182, 1.837, 8.351], [4.771, 0.921, 8.998], [4.773, 0.921, 5.773], [1.593, 4.591, 1.283], [1.626, 4.573, 3.236], [3.182, 3.668, 3.828], [3.182, 3.633, 0.667], [1.598, 4.591, 6.399], [1.593, 4.596, 8.357], [3.182, 3.672, 8.988], [3.182, 3.671, 5.726], [-0.0, 1.835, 11.54], [-0.0, 1.837, 13.43], [1.592, 0.925, 14.09], [1.594, 0.958, 10.963], [-1.593, 4.591, 11.552], [-1.626, 4.573, 13.505], [-0.0, 3.668, 14.102], [0.0, 3.636, 10.941], [3.182, 1.838, 11.552], [3.182, 1.879, 13.45], [4.772, 0.925, 14.09], [4.77, 0.958, 10.963], [1.593, 4.591, 11.552], [1.626, 4.573, 13.505], [3.182, 3.668, 14.097], [3.182, 3.633, 10.936], [-0.004, 1.86, 16.631], [-0.09, 1.962, 18.523], [1.581, 0.958, 19.298], [1.58, 1.05, 16.027], [-0.023, 1.831, 21.954], [-0.024, 1.828, 23.919], [1.573, 0.927, 24.522], [1.502, 0.865, 21.396], [-1.579, 4.565, 16.684], [-1.58, 4.452, 18.792], [0.005, 3.663, 19.322], [0.107, 3.589, 15.927], [-1.603, 4.563, 21.937], [-1.601, 4.58, 23.938], [0.02, 3.668, 24.452], [0.042, 3.677, 21.257], [3.183, 1.857, 16.623], [3.276, 1.949, 18.537], [4.789, 0.934, 19.22], [4.78, 0.94, 16.053], [3.229, 1.844, 21.967], [3.19, 1.828, 24.077], [4.779, 0.897, 24.54], [4.876, 0.823, 21.182], [1.582, 4.577, 16.688], [1.582, 4.548, 18.667], [3.178, 3.68, 19.289], [3.075, 3.606, 15.973], [1.603, 4.594, 21.88], [1.592, 4.602, 23.815], [3.151, 3.679, 24.504], [3.14, 3.783, 21.185], [-0.004, 1.86, 27.023], [-0.09, 1.962, 28.915], [1.581, 0.958, 29.69], [1.58, 1.05, 26.419], [-1.579, 4.565, 27.077], [-1.58, 4.452, 29.185], [0.005, 3.663, 29.714], [0.107, 3.589, 26.32], [3.183, 1.857, 27.015], [3.276, 1.949, 28.93], [4.789, 0.934, 29.613], [4.78, 0.94, 26.445], [1.582, 4.577, 27.08], [1.582, 4.548, 29.06], [3.178, 3.68, 29.682], [3.075, 3.606, 26.365]]}, "superlattice_after_relaxing": {"cell_A": [[6.364, 0.0, 0.0], [-3.182, 5.511, 0.0], [0.0, 0.0, 30.991]], "symbols": ["Al", "N", "Ga", "N", "Ga", "N", "Ga", "N", "Ga", "N", "Ga", "N", "Ga", "N", "Ga", "N", "Al", "N", "Ga", "N", "Ga", "N", "Ga", "N", "Ga", "N", "Al", "N", "Ga", "N", "Ga", "N", "Al", "N", "Ga", "N", "Ga", "N", "Ga", "N", "Al", "N", "Ga", "N", "Ga", "N", "Al", "N", "Al", "N", "In", "N", "Ga", "N", "Al", "N", "In", "N", "Al", "N", "Ga", "N", "Al", "N", "Al", "N", "Ga", "N", "In", "N", "Al", "N", "Ga", "N", "Al", "N", "Al", "N", "Al", "N", "Al", "N", "In", "N", "In", "N", "Al", "N", "Al", "N", "Ga", "N", "Ga", "N", "Al", "N"], "positions_A": [[-0.017, 1.834, 1.291], [-0.018, 1.841, 3.169], [1.588, 0.919, 3.792], [1.588, 0.952, 0.833], [0.001, 1.835, 6.396], [0.002, 1.838, 8.348], [1.594, 0.923, 8.988], [1.589, 0.919, 5.752], [-1.601, 4.551, 1.264], [-1.63, 4.557, 3.22], [-0.002, 3.67, 3.824], [0.006, 3.609, 0.607], [-1.599, 4.593, 6.387], [-1.592, 4.598, 8.346], [-0.001, 3.676, 8.981], [0.0, 3.674, 5.773], [3.189, 1.839, 1.298], [3.191, 1.882, 3.186], [4.768, 0.916, 3.821], [4.766, 0.96, 0.644], [3.178, 1.842, 6.387], [3.181, 1.84, 8.339], [4.772, 0.925, 8.981], [4.771, 0.917, 5.769], [1.59, 4.581, 1.238], [1.624, 4.569, 3.203], [3.178, 3.667, 3.823], [3.165, 3.605, 0.593], [1.596, 4.59, 6.396], [1.594, 4.596, 8.352], [3.185, 3.674, 8.982], [3.178, 3.674, 5.718], [0.001, 1.835, 11.526], [0.001, 1.83, 13.411], [1.599, 0.952, 14.098], [1.597, 0.961, 10.953], [-1.591, 4.6, 11.56], [-1.621, 4.584, 13.527], [0.026, 3.663, 14.068], [-0.0, 3.641, 10.938], [3.188, 1.839, 11.535], [3.193, 1.874, 13.43], [4.777, 0.929, 14.101], [4.774, 0.965, 10.942], [1.597, 4.604, 11.535], [1.634, 4.589, 13.479], [3.169, 3.66, 14.071], [3.188, 3.638, 10.932], [0.002, 1.857, 16.66], [-0.083, 1.954, 18.547], [1.589, 0.952, 19.314], [1.599, 1.066, 16.066], [-0.021, 1.833, 21.962], [-0.027, 1.832, 23.928], [1.568, 0.928, 24.526], [1.506, 0.866, 21.412], [-1.588, 4.569, 16.682], [-1.576, 4.45, 18.798], [0.013, 3.663, 19.323], [0.107, 3.582, 15.99], [-1.598, 4.563, 21.946], [-1.602, 4.581, 23.949], [0.017, 3.67, 24.466], [0.046, 3.679, 21.262], [3.195, 1.862, 16.661], [3.284, 1.951, 18.567], [4.796, 0.928, 19.237], [4.779, 0.955, 16.082], [3.232, 1.846, 21.979], [3.187, 1.83, 24.088], [4.777, 0.898, 24.544], [4.878, 0.821, 21.198], [1.603, 4.573, 16.675], [1.595, 4.545, 18.668], [3.186, 3.683, 19.306], [3.09, 3.58, 15.943], [1.604, 4.594, 21.891], [1.588, 4.603, 23.825], [3.148, 3.683, 24.51], [3.143, 3.786, 21.2], [-0.012, 1.858, 27.027], [-0.099, 1.951, 28.919], [1.588, 0.973, 29.704], [1.572, 1.053, 26.418], [-1.59, 4.574, 27.085], [-1.596, 4.463, 29.197], [-0.005, 3.659, 29.698], [0.1, 3.594, 26.338], [3.177, 1.857, 27.001], [3.268, 1.946, 28.902], [4.764, 0.952, 29.635], [4.775, 0.94, 26.445], [1.579, 4.584, 27.094], [1.581, 4.557, 29.085], [3.174, 3.655, 29.682], [3.068, 3.612, 26.369]]}, "run_times": ["r²SCAN+rVV10 relaxation of a strained layer in VASP, 2 runs (32 atoms): 1,510 to 2,095 s each on 16 vCPUs (AMD EPYC, Intel Xeon).", "r²SCAN and HSE06 levels of a strained layer in VASP, 2 runs (32 atoms): 1,869 to 1,889 s each on 16 vCPUs (AMD EPYC, Intel Xeon).", "r²SCAN levels of a strained layer, without and with spin–orbit coupling, in VASP, 2 runs (32 atoms): 968 to 994 s each on 16 vCPUs (Intel Xeon).", "r²SCAN relaxation of the superlattice in VASP, 2 runs (96 atoms): 1,726 to 3,252 s each on 60 vCPUs (AMD EPYC)."]}